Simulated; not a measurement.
{"formula": "Ca3Ag2Si4O14", "space_group": "C2/c", "property": "Bader charges", "method": {"name": "r²SCAN, with Bader's analysis of the density", "program": "our DFT code", "known_error": "In our tests on over 100 crystals, our DFT code's and VASP's mean charges of an element differed by 0.01 e in the median, and by about 0.3 e at most, in perchlorates, where our DFT code's match a calculation with all the electrons."}, "notes": ["Sites are numbered by element in the order of the structure's list, and are given only where an element's atoms differ by 0.05 e or more.", "A Bader charge is not an oxidation state: in a salt it's usually smaller, and in an alloy it also counts how the atoms share the space.", "Our own script averages the atoms' charges, and gives any maximum of the density on a bond between two like atoms of a non-metal or metalloid to those atoms.", "The remaining notes are on the crystal's structure and ground state.", "In our tests on oxides and fluorides of Cu or Ag that is beyond divalent, the gap in r²SCAN was typically 45 to 65% narrower than HSE06's, which may itself be too wide."], "values": {"mean_charges_e": {"Ag": 1.28, "Ca": 1.66, "Si": 3.31, "O": -1.48}, "charges_of_unlike_sites_e": {"Ag1": 1.31, "Ag2": 1.24, "O1": -1.44, "O2": -0.9, "O3": -1.6, "O4": -1.44, "O5": -1.69, "O6": -1.62, "O7": -1.7}, "mean_basin_volumes_Å3": {"Ag": 13.5, "Ca": 12.6, "Si": 2.8, "O": 15.2}}, "structure": {"cell": {"a": 16.921, "b": 7.84, "c": 10.272, "beta": 122.14}, "sites": [["Ag", "4a", 0, 0, 0], ["Ag", "4e", 0, 0.2342, 0.25], ["Ca", "4e", 0, 0.664, 0.25], ["Ca", "8f", 0.1987, 0.0446, 0.9694], ["Si", "8f", 0.1281, 0.3685, 0.1379], ["Si", "8f", 0.183, 0.2683, 0.6662], ["O", "8f", 0.0497, 0.4264, 0.1742], ["O", "8f", 0.0677, 0.047, 0.2215], ["O", "8f", 0.0982, 0.2407, 0.9983], ["O", "8f", 0.112, 0.1372, 0.5337], ["O", "8f", 0.1716, 0.4625, 0.5968], ["O", "8f", 0.1827, 0.2775, 0.8211], ["O", "8f", 0.2166, 0.2998, 0.306]], "relaxed_in": "r²SCAN", "starting_structure": "a calculated one from the Materials Project"}, "ground_state": {"method": "r²SCAN", "program": "our DFT code", "energy_above_hull_meV_per_atom": 63, "magnetic_order": "none"}, "run_times": {"this_property": ["Our DFT code, r²SCAN single point with Bader charges (46 atoms, 72 k-points): 40 s on 16 vCPUs (Intel Xeon)."]}}